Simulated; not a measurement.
{"formula": "In3Sn2Bi", "space_group": "P2_1/m", "property": "orbital make-up of the electronic states", "method": {"name": "r²SCAN, with Löwdin's projections of the states", "program": "our DFT code", "known_error": "In our tests on 61 crystals, our DFT code and VASP agreed within 0.05 eV on a centre and 1 point on a share nine times in ten, but another choice of orbitals often changes a share by 10 to 60% of itself, and typically moves a centre by 0.1 eV, or by 0.3 for an early metal's d and 0.7 for a metal's p."}, "notes": ["Our DFT code projects the states on free atoms' orbitals, made orthogonal by Löwdin's method, and our own script averages over energy, so counts and shares are approximate.", "A shell's centre is the mean energy of the middle 80% of its filled states, over all its element's atoms, and its marks are the means around their 10% and 90% points. Its count includes its share of the bonds, so a formally empty shell has one too.", "Energies are from the Fermi level, and states are counted down to −17 eV. A shell may have gaps between its marks, so its centre is a mean and needn't be a level. Weight in a distant band can pull a mark far out, and the centre too.", "Densities of states are of both spins, and are converged to about 5%, except beside narrow peaks and in dips. Those at the Fermi level are averaged over about 0.1 eV, so beside a steep edge they take in its tail.", "The rest of the states lies in shells that aren't named, such as most elements' outer s, or in no orbital, as between the atoms.", "These states are calculated without spin–orbit coupling, which would split Bi 6p, In 5p and Sn 5p.", "The remaining notes are on the crystal's structure and ground state.", "r²SCAN puts grey tin, the reference for Sn, about 0.1 eV per atom too far below white tin, the metal (against the real difference in Mehl et al., arXiv:2010.07168). So a metal's formation energy can be about 0.1 eV too high for each Sn atom, as our fit to measured intermetallics also finds, with a wide scatter. That changes its energy above the hull only where elemental Sn is a competing phase."], "caution": "The crystal's structure or ground state is in some doubt; see the notes after the results.", "structure": {"cell": {"a": 7.127, "b": 5.728, "c": 8.86, "beta": 110.91}, "sites": [["In", "2e", 0.0861, 0.25, 0.459], ["In", "2e", 0.7482, 0.25, 0.135], ["In", "2e", 0.7559, 0.25, 0.6215], ["Sn", "2e", 0.0724, 0.25, -0.0314], ["Sn", "2e", 0.4025, 0.25, 0.2913], ["Bi", "2e", 0.4166, 0.25, 0.7915]], "relaxed_in": "r²SCAN", "starting_structure": "a calculated one from the Alexandria database"}, "values": {"filled_shells": {"In 5s": {"electrons_per_atom": 1.3, "centre_eV": -4.92, "lower_mark_eV": -8.3, "upper_mark_eV": -1.4}, "In 5p": {"electrons_per_atom": 1.8, "centre_eV": -3.54, "lower_mark_eV": null, "upper_mark_eV": -0.6}, "Sn 5s": {"electrons_per_atom": 1.5, "centre_eV": -6.8, "lower_mark_eV": -9.4, "upper_mark_eV": -2.3}, "Sn 5p": {"electrons_per_atom": 2.4, "centre_eV": -2.89, "lower_mark_eV": -7.5, "upper_mark_eV": -0.6}, "Bi 6s": {"electrons_per_atom": 1.7, "centre_eV": -10.81, "lower_mark_eV": -11.9, "upper_mark_eV": -5.1}, "Bi 6p": {"electrons_per_atom": 3.1, "centre_eV": -2.77, "lower_mark_eV": -6.6, "upper_mark_eV": -0.7}}, "states_at_the_fermi_level_per_eV_per_atom": 0.45, "mean_states_per_eV_per_atom_in_ranges_from_the_fermi_level": {"−1.5 to 0 eV": 0.51, "−0.3 to 0 eV": 0.44, "0 to 0.3 eV": 0.47, "0 to 1.5 eV": 0.46}, "shares_at_the_fermi_level_percent": {"In 5p": 34, "Sn 5p": 30, "Bi 6p": 16, "In 5s": 11, "Sn 5s": 5, "Bi 6s": 2, "the rest": 2}, "states_at_the_fermi_level_per_eV_per_atom_of_its_element": {"In 5s": 0.1, "In 5p": 0.31, "Sn 5s": 0.07, "Sn 5p": 0.4, "Bi 6s": 0.041, "Bi 6p": 0.44}}, "ground_state": {"method": "r²SCAN", "program": "our DFT code", "energy_above_hull_meV_per_atom": 71, "magnetic_order": "none"}, "notes_on_the_results": {"notes": ["Part of In 5p lies far down, among the s bands, which pull its lower mark down to −9.4 eV, so that isn't given as a value.", "Within 1.5 eV of the Fermi level the density of states, per eV and atom and averaged over about 0.1 eV, is highest (0.60) at −1.40 eV. Within 1.5 eV of the Fermi level it is lowest (0.38) at +0.50 eV.", "The remaining notes are on the crystal's structure and ground state.", "The crystal's relaxation moved far from the starting structure."]}, "run_times": {"this_property": ["Our DFT code, r²SCAN single point with density of states (12 atoms, 180 k-points, 960-point k-mesh for the density of states): 82 s on 16 vCPUs (Intel Xeon)."]}}